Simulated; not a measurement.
{"formula": "V4Ru5Ge", "space_group": "P4/mmm", "property": "magnetic moments under pressure", "method": {"name": "r²SCAN, from cells of slightly less and more volume with the shape and atoms relaxed, at 0 K", "program": "dft", "known_error": "In our tests of r²SCAN on three strongly magnetic metals, the net moment's fall with pressure was within 12% of the measured one in two of them, but three times too small in YFe₂, and in 29 crystals whose d ln m/d ln V was 1 or more, another meta-GGA found no magnetic order in half, and typically differed by a factor of two in the rest."}, "notes": ["The remaining notes are on the crystal's structure and ground state.", "r²SCAN can give a metal moments that are too large, or that the real one lacks, and can choose the wrong order."], "caution": "The crystal's structure or ground state is in some doubt; see the notes after the results.", "values": {"log_moment_slope_with_log_volume": 3.73, "hydrostatic_bulk_modulus_GPa": 245}, "structure": {"cell": {"a": 2.998, "c": 14.968}, "sites": [["V", "2g", 0, 0, 0.0997], ["V", "2g", 0, 0, 0.2995], ["Ru", "1c", 0.5, 0.5, 0], ["Ru", "2h", 0.5, 0.5, 0.1981], ["Ru", "2h", 0.5, 0.5, 0.4017], ["Ge", "1b", 0, 0, 0.5]], "relaxed_in": "r²SCAN", "starting_structure": "a calculated one from the Alexandria database"}, "ground_state": {"method": "r²SCAN", "program": "dft", "energy_above_hull_meV_per_atom": 59, "magnetic_order": "ferromagnetic", "kind_of_order_is_decided_in_this_method": false}, "notes_on_the_results": {"notes": ["With 2% less and more volume (steps of 0.02 in ln V), and the shape and atoms relaxed, in the same magnetic order, the pressure changes by +5.11 and −4.68 GPa, which is a bulk modulus of 245 GPa. Each 1% of volume changes a by 0.33% and c by 0.33%.", "The integral of the spin density's size, which is 0.49 μB per atom, changes by −7.66% when squeezed and by +7.28% when stretched, so d ln m/d ln V is 3.73. The net moment changes by −0.168 and +0.125 μB per formula unit.", "The remaining notes are on the crystal's structure and ground state.", "The magnetic order is undecided, since the lowest states are too close to rank with confidence."]}, "run_times": {"this_property": ["r²SCAN relaxation in a fixed cell, 5 runs (10 atoms, 676 k-points, spin-polarised): from 32 s (3 steps) to 79 s (4 steps) on 16 vCPUs, summing to 4.5 min."]}}